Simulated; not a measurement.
{"formula": "Cd2PdCl8", "space_group": "C2/m", "property": "spin–orbit splittings at the band edges", "method": {"name": "r²SCAN with spin–orbit coupling", "program": "dft", "known_error": "In our tests on 11 semiconductors with no atom heavier than tellurium, r²SCAN's split-off energies were typically 5% under the measured ones (in Carrier and Wei, arXiv:cond-mat/0403409), while its gaps are usually too narrow, and its spin splittings have had only one test against measurement (Sakano et al., arXiv:1205.3005)."}, "notes": ["The bands, and so the gap, were made self-consistent with spin–orbit coupling, with no atom moved.", "The crystal has an inversion, which with time reversal keeps every level twofold, so no band's spins are split.", "Coordinates of k are in the reciprocal axes of the conventional cell.", "The remaining notes are on the crystal's structure and ground state.", "In our tests on compounds of Rh, Ir, Pd, Pt or Au with oxygen or a halogen, the gap in r²SCAN+rVV10 was typically 30 to 50% narrower than HSE06's, which may itself be too wide."], "structure": {"cell": {"a": 13.439, "b": 6.435, "c": 6.454, "beta": 93.79}, "sites": [["Cd", "4i", 0.1508, 0, 0.5029], ["Pd", "2a", 0, 0, 0], ["Cl", "4i", 0.1624, 0, 0.8917], ["Cl", "4i", 0.3203, 0, 0.396], ["Cl", "8j", 0.0487, 0.2476, 0.2491]], "relaxed_in": "r²SCAN+rVV10", "starting_structure": "a calculated one from the Alexandria database"}, "values": {"r²SCAN_gap_without_the_coupling_eV": 1.49, "r²SCAN_gap_with_the_coupling_eV": 1.48, "valence_top_at": "Γ", "conduction_bottom_at": "zone-boundary point k = (0, 0, 0.5)", "valence_spin_splitting_meV": 0, "valence_spin_splitting_coefficient_α_eV_Å": 0, "conduction_spin_splitting_meV": 0, "conduction_spin_splitting_coefficient_α_eV_Å": 0}, "ground_state": {"method": "r²SCAN+rVV10", "program": "dft", "energy_above_hull_meV_per_atom": 93, "magnetic_order": "none"}, "notes_on_the_results": {"notes": ["Without the coupling, neither edge is a threefold level that lies clear of the other bands, so no split-off energy is given."]}, "run_times": {"this_property": ["r²SCAN single point, 2 runs (11 atoms): 11 s (36 k-points) and 28 s (144 k-points) on 4 vCPUs (Intel Xeon).", "r²SCAN single point with band energies (11 atoms, 36 k-points, bands at 85 k-points): 6 s on 16 vCPUs (AMD EPYC).", "r²SCAN single point with band energies, 2 runs (11 atoms, 36 k-points): 13 s (bands at 10 k-points) and 18 s (bands at 42 k-points) on 4 vCPUs (Intel Xeon).", "r²SCAN+SOC single point with band energies (11 atoms, 36 k-points, with a search for the band edges over many further k-points): 11 s on 16 vCPUs (Intel Xeon).", "Together these used 9.2 vCPU-minutes."]}}